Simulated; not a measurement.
{"formula": "Ba2LaCu3O7", "space_group": "P4mm", "property": "magnetic ground state among collinear orders", "method": {"name": "r²SCAN", "program": "dft", "known_error": "On oxides and halides that come out as metals without a U in our tests, it told rightly whether a magnet has a net moment or is an antiferromagnet in 25 of 44, and gave moments to 32 of 38 that have no magnetic order. Its competing phases and elements may have used any of our builds. Put on one zero, their energies agreed within 0.13 meV per atom in nine of ten, but about one magnetic run in fifty ended in another state."}, "notes": ["The moments are spins alone, and a site's is that within a sphere whose radius is about 0.4 of its atom's shortest bond.", "A label such as Cu1 counts that element's sites, in the structure's order.", "Without a U, r²SCAN can turn an insulating oxide or halide with moments into a metal.", "r²SCAN can give a metal moments that are too large, or that the real one lacks, and can choose the wrong order."], "caution": "Some of these results are doubtful; see the notes after them.", "values": {"magnetic_order": "antiferromagnetic", "kind_of_order_is_decided_in_this_method": true, "net_moment_μB_per_formula_unit": 0.0, "site_moments_μB": {"Cu1": [0.58, -0.58], "Cu2": [0.39, -0.39], "Cu3": [0.61, -0.61], "O1": [0.28, -0.28]}, "list_of_orders": [{"order": "the ground state's order (spins opposed in none of the Cu2–Cu3 pairs at 3.53 Å, all of the Cu1–Cu1 pairs at 3.94 Å, all of the Cu2–Cu2 pairs at 3.94 Å, all of the Cu3–Cu3 pairs at 3.94 Å, none of the Cu1–Cu3 pairs at 3.94 Å and none of the Cu1–Cu2 pairs at 4.11 Å)", "energy_meV_per_magnetic_atom": -51}, {"order": "spins opposed in none of the Cu2–Cu3 pairs at 3.53 Å, all of the Cu1–Cu1 pairs at 3.94 Å, all of the Cu2–Cu2 pairs at 3.94 Å, all of the Cu3–Cu3 pairs at 3.94 Å, none of the Cu1–Cu3 pairs at 3.94 Å and all of the Cu1–Cu2 pairs at 4.11 Å", "energy_meV_per_magnetic_atom": -51}, {"order": "spins opposed in all of the Cu2–Cu3 pairs at 3.53 Å, all of the Cu1–Cu1 pairs at 3.94 Å, all of the Cu2–Cu2 pairs at 3.94 Å, all of the Cu3–Cu3 pairs at 3.94 Å, none of the Cu1–Cu3 pairs at 3.94 Å and all of the Cu1–Cu2 pairs at 4.11 Å", "energy_meV_per_magnetic_atom": -51}, {"order": "spins opposed in all of the Cu2–Cu3 pairs at 3.53 Å, all of the Cu1–Cu1 pairs at 3.94 Å, all of the Cu2–Cu2 pairs at 3.94 Å, all of the Cu3–Cu3 pairs at 3.94 Å, all of the Cu1–Cu3 pairs at 3.94 Å and none of the Cu1–Cu2 pairs at 4.11 Å (0.3 to 0.6 μB on Cu)", "energy_meV_per_magnetic_atom": -24}, {"order": "parallel spins (0.4 μB on only 2/3 of the Cu)", "energy_meV_per_magnetic_atom": 0}]}, "structure": {"cell": {"a": 3.944, "c": 11.549}, "sites": [["Ba", "1a", 0, 0, 0], ["Ba", "1a", 0, 0, 0.3342], ["La", "1a", 0, 0, 0.6643], ["Cu", "1b", 0.5, 0.5, 0.1608], ["Cu", "1b", 0.5, 0.5, 0.5161], ["Cu", "1b", 0.5, 0.5, 0.8201], ["O", "1b", 0.5, 0.5, 0.9909], ["O", "2c", 0.5, 0, 0.184], ["O", "2c", 0.5, 0, 0.5202], ["O", "2c", 0.5, 0, 0.7917]], "relaxed_in": "r²SCAN", "starting_structure": "a calculated one from the Materials Project"}, "ground_state": {"method": "r²SCAN", "program": "dft", "energy_above_hull_meV_per_atom": 52}, "notes_on_the_results": {"notes": ["By their coarse meshes of k-points, the list's energies can be several meV off.", "Another structure of this formula, one from the Materials Project in space group Pmmm, lies 46 meV per atom below the crystal.", "Spins are parallel out to 3.51 Å, and opposed in all of the Cu1–Cu1 pairs at 3.94 Å and in all of the Cu2–Cu2 pairs at 3.94 Å. The spins form alternating (110) layers, 2.8 Å apart. The pairs that O bridges at over 140° are Cu–O–Cu at 3.94 Å (161 to 180°), 6/7 opposed.", "This is the lowest state found from 23 collinear starts. The list's distances and energies, per Cu, are from rougher runs with fewer k-points, on the structure relaxed from parallel spins. With the two compared states relaxed and with the full k-points, this state lies 51 meV per Cu below parallel spins. The list leaves out further states, from −51 up."]}}